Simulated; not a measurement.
{"formula": "C14H8Cl2N2O2", "space_group": "P2_1/c", "property": "refractive index and optical absorption", "method": {"name": "r²SCAN+rVV10 by independent particles, moved to HSE06's gap, without excitons, local fields, phonons or spin–orbit coupling", "program": "dft", "known_error": "In our tests on three crystals of molecules or rare-gas atoms the refractive index was 6 to 9% too high, partly because their relaxed cells are denser than the measured ones."}, "notes": ["Local fields, which are strong in a molecule or a molecular ion, would lower the index most along its bonds, and can halve the birefringence, though they hardly changed a carbonate's.", "The onsets rest on HSE06's gap, which is too narrow in such crystals, and leave out excitons, which lower a real edge and so take back much of that error, or reverse it. In our two tests, that gap lay 0.3 and 0.4 eV above the measured edge of absorption.", "Coordinates of k are in the reciprocal axes of the conventional cell.", "The remaining notes are on the crystal's structure and ground state.", "In a crystal of molecules, the gap in r²SCAN+rVV10 was typically 35 to 45% narrower than by G₀W₀ in our tests."], "caution": "Some of these results are doubtful; see the notes after them.", "structure": {"cell": {"a": 12.559, "b": 3.728, "c": 16.361, "beta": 125.99}, "sites": [["C", "4e", 0.1244, 0.1847, 0.4595], ["C", "4e", 0.1261, 0.1061, 0.3777], ["C", "4e", 0.2229, 0.0744, 0.1285], ["C", "4e", 0.2337, 0.1494, 0.0453], ["C", "4e", 0.2367, 0.1867, 0.381], ["C", "4e", 0.3442, 0.065, 0.049], ["C", "4e", 0.3458, 0.1504, 0.9666], ["H", "4e", 0.0391, 0.1198, 0.4576], ["H", "4e", 0.0416, -0.0228, 0.3118], ["H", "4e", 0.2405, 0.1257, 0.318], ["H", "4e", 0.4283, 0.568, 0.6138], ["O", "4e", 0.1319, 0.1481, 0.1305], ["N", "4e", 0.4532, 0.0827, 0.9625], ["Cl", "4e", 0.3619, 0.6518, 0.7357]], "relaxed_in": "r²SCAN+rVV10", "starting_structure": "a measured one from the Crystallography Open Database"}, "values": {"refractive_index_at_long_wavelengths": 1.9, "electronic_permittivity": 3.61, "refractive_index_at_589_nm": 1.99, "refractive_index_at_589_nm_by_polarisation": {"along b": 1.69, "nearly perpendicular to the ab plane": 1.95, "at 4° from a": 2.28}, "birefringence_at_long_wavelengths": 0.481, "birefringence_at_589_nm": 0.589, "abbe_number": 12, "onset_of_direct_absorption_at_1_per_μm_eV": 3.59, "onset_above_band_gap_eV": 0.42, "onset_of_direct_absorption_at_10_per_μm_eV": 3.64, "direct_absorption_at_589_nm_per_μm": 0, "efficiency_of_an_ideal_solar_cell_0.5_μm_thick_by_direct_absorption_percent": 1.2}, "ground_state": {"method": "r²SCAN+rVV10", "program": "dft", "energy_above_hull_meV_per_atom": 362, "magnetic_order": "none"}, "notes_on_the_results": {"notes": ["Every transition is moved up by 1.11 eV, which makes the least direct gap 3.23 eV, as in HSE06. The band gap in HSE06 is 3.17 eV, and without phonons nothing is absorbed between the two.", "The transition across r²SCAN+rVV10's least direct gap, at the zone-boundary point k = (0.5, 0.5, −0.5), is forbidden or nearly so: its Kane energy 2|p|²/m is under 0.01 eV. The first transition at that point whose mean Kane energy is 1 eV or more lies 0.89 eV higher.", "Direct absorption that is under 1 per μm, but can still matter in a thick piece, begins at the least direct gap of 3.23 eV.", "Some polarisation reaches 1 per μm at 3.33 eV, but from 3.39 to 3.56 eV none does, and only at 3.61 eV do they all. The first polarisation lies at 19° from a and the last along b, 90° apart. In between, the strongest absorption falls back to 0.00 per μm, at 3.48 eV.", "Up to 10 eV, the mean ε₂, smoothed by 0.1 eV, has 6 peaks, of which the lowest in energy and the most prominent are 4.6 at 3.8 eV, 4.9 at 5.2 eV, 3.5 at 6.9 eV and 2.8 at 8.3 eV.", "Sunlight (AM1.5G) offers 1.1 mA/cm² above the band gap of 3.17 eV, of which a film 500 nm thick on a mirror, with no reflection at its front, absorbs 0.5 by direct transitions. With only the radiative loss of a perfect absorber with that gap, a film's efficiency would be 1.2%.", "A weaker band lies below the main absorption, and the onset at 1 per μm may be either's.", "The remaining notes are on the crystal's structure and ground state.", "Its volume ends 8% smaller than in the measured structure from which it began. The calculation leaves out thermal and zero-point expansion."]}, "run_times": {"this_property": ["HSE06 single point with band energies (56 atoms, 18 k-points, bands at 6 k-points): 84 s on 32 vCPUs (Intel Xeon).", "r²SCAN+rVV10 single point with independent-particle optics (56 atoms, 30 k-points, 244 bands, k·p interpolation between the k-points): 72 s on 16 vCPUs (Intel Xeon).", "r²SCAN+rVV10 single point with independent-particle optics (56 atoms, 30 k-points, 1 k-point for the optics, 75 empty bands): 15 s on 16 vCPUs (AMD EPYC).", "Together these used 68 vCPU-minutes."]}}